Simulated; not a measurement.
{"formula": "CuNiO2", "space_group": "P6_3/mmc", "property": "orbital make-up of the electronic states", "method": {"name": "r²SCAN+U (U = 3 eV on Cu and 2.4 eV on Ni), with Löwdin's projections of the states", "program": "our DFT code", "known_error": "In our tests on eleven compounds of Cr to Ni, VASP's U, which acts on other orbitals than our DFT code's, gave the d states 1 to 9 points more of the valence edge, in one made the lowest empty state another band's, and moved the d states' centre up by up to 0.4 eV and the anion's p down by up to 0.6 in the five where those were compared, while another choice of orbitals often changes a share by 10 to 60% of itself."}, "notes": ["Our DFT code projects the states on free atoms' orbitals, made orthogonal by Löwdin's method, and our own script averages over energy, so counts and shares are approximate.", "A shell's centre is the mean energy of the middle 80% of its filled states, over all its element's atoms, and its marks are the means around their 10% and 90% points. Its count includes its share of the bonds, so a formally empty shell has one too.", "What a shell has below the lowest energy that is counted, as in the 2s bands of N, O and F, is left out, so its count can be short.", "Energies are from the Fermi level, and states are counted down to −12 eV. A shell may have gaps between its marks, so its centre is a mean and needn't be a level. Weight in a distant band can pull a mark far out, and the centre too.", "The U lowers the filled states of the shell that it acts on and raises the empty ones, so these figures depend on its size.", "Densities of states are of both spins, and are converged to about 5%, except beside narrow peaks and in dips. Those at the Fermi level are averaged over about 0.1 eV, so beside a steep edge they take in its tail.", "The rest of the states lies in shells that aren't named, such as most elements' outer s, or in no orbital, as between the atoms. Most metals' empty p shells aren't projected on, so their neighbours' counts and shares take in part of that weight.", "The remaining notes are on the crystal's structure and ground state.", "r²SCAN+U can choose the wrong magnetic order, or give one to a crystal that really has none."], "caution": "The crystal's structure or ground state is in some doubt; see the notes after the results.", "values": {"filled_shells": {"Cu 3d": {"electrons_per_atom": 9.5, "centre_eV": -3.02, "lower_mark_eV": -4.8, "upper_mark_eV": -1.5}, "Ni 3d": {"electrons_per_atom": 8.1, "centre_eV": -3.45, "lower_mark_eV": -6.3, "upper_mark_eV": -1.6}, "O 2p": {"electrons_per_atom": 5.1, "centre_eV": -4.18, "lower_mark_eV": -6.7, "upper_mark_eV": -1.2}}, "states_at_the_fermi_level_per_eV_per_atom": 0.39, "mean_states_per_eV_per_atom_in_ranges_from_the_fermi_level": {"−1.5 to 0 eV": 0.5, "−0.3 to 0 eV": 0.36, "0 to 0.3 eV": 0.47, "0 to 1.5 eV": 0.17}, "shares_at_the_fermi_level_percent": {"O 2p": 53, "Ni 3d": 23, "Cu 3d": 17, "the rest": 7}, "states_at_the_fermi_level_per_eV_per_atom_of_its_element": {"Cu 3d": 0.27, "Ni 3d": 0.35, "O 2p": 0.41}}, "structure": {"cell": {"a": 2.929, "c": 11.311}, "sites": [["Cu", "2c", "1/3", "2/3", 0.25], ["Ni", "2a", 0, 0, 0], ["O", "4f", "1/3", "2/3", 0.0895]], "relaxed_in": "r²SCAN+U (U = 3 eV on Cu and 2.4 eV on Ni)", "starting_structure": "a calculated one from the Alexandria database"}, "ground_state": {"method": "r²SCAN+U", "program": "our DFT code", "energy_above_hull_meV_per_atom": 134, "magnetic_order": "ferromagnetic"}, "notes_on_the_results": {"notes": ["Within 1.5 eV of the Fermi level the density of states, per eV and atom and averaged over about 0.1 eV, is highest (0.84) at the lower end of that range. Within 1.5 eV of the Fermi level it is lowest (0.000) at the upper end of that range.", "The remaining notes are on the crystal's structure and ground state.", "Another structure of this formula, one from the Materials Project in space group C2/m, lies 118 meV per atom below the crystal.", "The electrons with a U may settle in several states, and this is the lowest that a search found in this cell.", "The crystal comes out as a metal with its U, which suits insulators: a U favours moments, and an order of charges or orbitals that would open a gap can be missed."]}, "run_times": {"this_property": ["Our DFT code, r²SCAN+U single point with density of states (8 atoms, 784 k-points, 4,056-point k-mesh for the density of states, spin-polarised): 19 s on 16 vCPUs (AMD EPYC)."]}}